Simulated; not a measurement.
{"property": "formation energy and charge levels of a defect in a 2D semiconductor or insulator", "host": "monolayer WS₂ (2H)", "formula": "WS2", "defect": "an adatom of F", "symbol": "F_ad", "series": ["Adatoms on monolayer WS₂, with what is put in changing", "Monolayers with F as an adatom, with the host changing", "F_ad in monolayer WS₂, with the biaxial strain changing"], "method": "Plane-wave PAW DFT in our DFT code, on a free-standing monolayer that repeats only in its plane, with no symmetry and no vibrations. r²SCAN+rVV10 made 82 rough relaxations in a cell of 48 sites at one k-point, from different sites, remade bonds, random moves and net spins, and from the lowest neutral shapes among 120 relaxations in the learned potential PET-MAD and in another. r²SCAN+rVV10 relaxed the lowest few at each charge in the main cell of 108 sites at Γ, and HSE06, which has no dispersion here, relaxed the lowest few of those, and each charge's shape at the next. r²SCAN+rVV10 also tried HSE06's lowest. rev-vdW-DF2 relaxed only r²SCAN+rVV10's lowest, or failing that HSE06's. Each of these three functionals has its own lattice, which is held. Forces were brought under 0.025 eV/Å. The charges from −2 to +2 were tried. The screened hybrid is a single point on HSE06's structure. It is r²SCAN with a share of exact exchange that follows the sheet's calculated screening, from 7% at short range to 100% at long range. Spin–orbit coupling is only in the values that name it, which are single points with any moment along the normal. Each listed charge's lowest state in the main cell was tested by our DFT code's search for lower electronic states. A charged cell is corrected to a lone defect by our own form of the dielectric-slab correction (after Komsa and others, Phys. Rev. X 4, 031044), with r²SCAN+rVV10's static polarisabilities and the far atoms' potentials.", "lab_check_and_known_error": "This kind missed its lab check for levels, sites and ionisation energies, and passed it for the type of doping. The levels were measured by tunnelling in Mo and W dichalcogenides on substrates, while these sheets are free, and are themselves uncertain by 0.1 to 0.35 eV. With spin–orbit shifts added, HSE06's one-electron levels missed 21 measured depths by 0.30 eV on average (14% of the gap, against a mark of 10%), mostly by being shallower, and ordered 87% of clearly different pairs rightly. Its charge transition levels missed 12 by 0.29 eV (15%), the screened hybrid's by 0.27 (14%), and both ordered only 55% rightly. HSE06 had the measured type of doping in 24 of 26 cases, and the site, shape or spin in 10 of 14, some of them measured on thicker crystals, and two hosts' ionisation energies missed by 3% on average. Before doubtful measurements were set aside those were 25 of 29, 10 of 15 and, for three hosts, 6%. No formation energy was checked against a measurement. In r²SCAN+rVV10, and mostly in Mo and W dichalcogenides, a cell about twice as large moved formation energies and levels by 0.02 eV on average (under 1% of the mean energy or gap), though a shallow carrier's can move by 0.2. In that functional VASP repeated 49 formation energies to 0.02 eV on average (0.7% of their mean size), and 99 levels to under 0.01 eV (0.3% of the gap). In 59 cases from across this kind, a search with three times the starts found an HSE06 state that was over 0.1 eV lower (4% of a typical gap) at 10 of 195 charges, by up to 0.85 eV, though at none in a Mo or W dichalcogenide.", "definitions": "A defect counts as named while its guests stay near their sites and no other atom leaves its own by most of a bond. Other defects of the same atoms, such as swaps, weren't searched in full. Charge transition levels are thermodynamic, between the lowest shapes and spins found at each charge, and include the weakly screened energy of charging a sheet in vacuum. Of the band gaps, only the screened hybrid's and G₀W₀'s have that energy too, so a level just beyond another method's edge (a negative depth) can be inside a free sheet's gap. The screened hybrid's depths can be a few tenths of an eV too large, as its gap is mostly wider than G₀W₀'s and lacks spin–orbit coupling. A substrate or a dielectric would narrow the gap, and make donors and acceptors shallower. A carrier spreads over the cell if its mean weight on the outer half of the atoms is over 60% of that on all. A charge that is only such a carrier isn't counted, and a method that doesn't hold a charge has no value for its levels. A defect that is positive at mid-gap acts as a donor, and one that is negative as an acceptor, while a neutral one may still be a deep trap. There two charges are given where a level lies within 0.1 eV, and a neutral defect's spread carrier counts as given up. The screening length is 2π times the in-plane polarisability. One-electron levels are Kohn–Sham eigenvalues above that method's valence band, aligned by the far atoms with no charge correction. They're among the ten bands on either side of the last filled one, less those that spread over the cell. Without spin or spin–orbit coupling each holds two electrons. HSE06's solid reservoirs have r²SCAN+rVV10's cells, which are scaled to its own minimum unless they hold layers, chains or molecules. In a limit that is rich in one of the host's elements, the monolayer sets the other's, and no further compound is considered. A method in which the monolayer is unstable against its elements has no such limits. Heights count from the bent sheet, and nearest atoms are in Å from the defect's middle, with z along the normal. Moments are Hirshfeld's. A small v is a vacancy.", "notes": ["At the charge +2, r²SCAN+rVV10 didn't hold a further hole at the defect.", "At the charge -2, r²SCAN+rVV10 didn't hold a further electron at the defect."], "host_values": {"lattice_constants_Å": {"HSE06": [3.159], "r²SCAN+rVV10": [3.17], "rev-vdW-DF2": [3.173]}, "bonds_in_HSE06_Å": {"W–S": [2.4]}, "band_gap_eV": {"HSE06": 2.36, "screened hybrid": 2.93, "r²SCAN+rVV10": 1.97, "rev-vdW-DF2": 1.86, "r²SCAN+rVV10 with spin–orbit coupling": 1.71, "G₀W₀ from r²SCAN, on HSE06's structure": 2.7}, "valence_band_from_the_vacuum_eV": {"HSE06": -6.11, "screened hybrid": -6.43, "r²SCAN+rVV10": -5.95, "rev-vdW-DF2": -5.93, "r²SCAN+rVV10 with spin–orbit coupling": -5.72}, "static_screening_length_in_r²SCAN+rVV10_Å": 37.7, "formation_energy_eV_per_formula_unit": {"HSE06": -2.74, "r²SCAN+rVV10": -2.55, "rev-vdW-DF2": -2.49}}, "formation_energy_when_neutral_eV": {"from F₂ gas": {"HSE06": -0.18, "r²SCAN+rVV10": -0.46, "rev-vdW-DF2": -0.49}}, "energy_released_as_the_free_neutral_atom_joins_the_sheet_eV": {"HSE06": 0.96, "r²SCAN+rVV10": 1.32, "rev-vdW-DF2": 1.67}, "charge_with_the_Fermi_level_at_mid_gap": {"HSE06": "0", "screened hybrid": "0 or -1", "r²SCAN+rVV10": "0 or -1", "rev-vdW-DF2": "0 or -1"}, "charges_stable_within_the_gap": {"HSE06": [1, 0, -1], "screened hybrid": [1, 0, -1]}, "charge_transition_levels": [{"transition": "(+1/0)", "from_the_vacuum_eV": {"HSE06": -5.46, "screened hybrid": -5.56, "r²SCAN+rVV10": -5.57, "rev-vdW-DF2": -5.69, "r²SCAN+rVV10 with spin–orbit coupling": -5.57}, "above_the_valence_band_eV": {"HSE06": 0.65, "screened hybrid": 0.87, "r²SCAN+rVV10": 0.39, "rev-vdW-DF2": 0.24, "r²SCAN+rVV10 with spin–orbit coupling": 0.16}, "below_the_conduction_band_eV": {"HSE06": 1.71, "screened hybrid": 2.06, "r²SCAN+rVV10": 1.59, "rev-vdW-DF2": 1.63, "r²SCAN+rVV10 with spin–orbit coupling": 1.56}}, {"transition": "(0/-1)", "from_the_vacuum_eV": {"HSE06": -4.83, "screened hybrid": -4.88, "r²SCAN+rVV10": -4.9, "rev-vdW-DF2": -5.07, "r²SCAN+rVV10 with spin–orbit coupling": -4.9}, "above_the_valence_band_eV": {"HSE06": 1.28, "screened hybrid": 1.55, "r²SCAN+rVV10": 1.05, "rev-vdW-DF2": 0.86, "r²SCAN+rVV10 with spin–orbit coupling": 0.82}, "below_the_conduction_band_eV": {"HSE06": 1.08, "screened hybrid": 1.38, "r²SCAN+rVV10": 0.92, "rev-vdW-DF2": 1.0, "r²SCAN+rVV10 with spin–orbit coupling": 0.89}}], "agreement_of_the_methods": "HSE06, r²SCAN+rVV10 and rev-vdW-DF2 agree on the sign of the formation energy from the elements, and span 0.31 eV, or 63% of the largest. HSE06, screened hybrid, r²SCAN+rVV10 and rev-vdW-DF2 agree on its charge at mid-gap, though a level lies close to there. From the vacuum, the 4 functionals' (+1/0) levels span 0.23 eV, or 10% of HSE06's gap. From the vacuum, the 4 functionals' (0/-1) levels span 0.24 eV, or 10% of HSE06's gap.", "states": [{"charge": 1, "method": "HSE06", "net_spin_μB": 0, "structure": "One F lies 1.40 Å beyond the sheet's outer plane of atoms, in line with a site of S along the normal, with 1 S at 1.58 Å.", "Bader_charges_e": ["F -0.67"], "one_electron_levels_in_the_gap_eV": {"HSE06": ["1.79: empty, 54% on S, 34% on W, 12% on F"], "r²SCAN+rVV10 with spin–orbit coupling": ["1.01 (×2): empty"]}, "charge_correction_eV": 0.79, "nearest_atoms": ["F 0.00 0.00 2.95", "S 0.00 0.00 1.37", "S 1.60 -2.75 1.57", "S -1.60 -2.75 1.56", "S 3.19 0.00 1.57", "S -3.19 0.00 1.56", "S 1.59 2.77 1.57", "S -1.59 2.77 1.57", "W 0.00 -1.88 0.00", "W 1.63 0.95 0.00", "W -1.63 0.95 0.00"]}, {"charge": 0, "method": "HSE06", "net_spin_μB": 1, "structure": "One F lies 1.73 Å beyond the sheet's outer plane of atoms, leaning from its nearest atom, with 1 S at 1.86 Å.", "largest_moments_μB": ["F 0.34", "S 0.29", "W 0.15"], "Bader_charges_e": ["F -0.54"], "one_electron_levels_in_the_gap_eV": {"HSE06": ["0.11: up, filled, 47% on W, 43% on S, 10% on F", "1.58: down, empty, 45% on S, 32% on W, 23% on F"], "r²SCAN+rVV10 with spin–orbit coupling": ["0.80: empty"]}, "nearest_atoms": ["F 0.00 0.00 3.29", "S -0.55 0.29 1.54", "S 2.60 0.30 1.56", "S 1.02 -2.44 1.57", "W 1.01 1.21 0.01", "S 1.01 3.04 1.57", "W -0.57 -1.52 0.01", "S -2.16 -2.44 1.57"]}, {"charge": -1, "method": "HSE06", "net_spin_μB": 0, "structure": "One F lies 1.71 Å beyond the sheet's outer plane of atoms, in a hollow, with 3 S at 2.48 Å. No covalent bond's length joins the F to the sheet.", "Bader_charges_e": ["F -0.77"], "one_electron_levels_in_the_gap_eV": {"HSE06": ["0.16: filled, 54% on W, 31% on S, 15% on F"], "r²SCAN+rVV10 with spin–orbit coupling": ["0.00 (×2): filled", "0.05 (×2): filled", "0.13 (×2): filled"]}, "charge_correction_eV": 0.94, "nearest_atoms": ["F 0.00 0.00 3.27", "S 0.00 -1.81 1.57", "S 1.56 0.91 1.57", "S -1.57 0.91 1.57", "W 1.57 -0.90 0.01", "W 0.00 1.82 0.01", "W -1.57 -0.90 0.01"]}], "run_times": ["r²SCAN+rVV10 single point in our DFT code (48 atoms): 13 s on 4 vCPUs (AMD EPYC).", "r²SCAN+rVV10 rough relaxations of the search, up to eight in turn, in our DFT code, 16 runs (49 atoms): 73 to 6,955 s each on 4 vCPUs (AMD EPYC, Intel Xeon).", "relaxations with a learned potential, and not DFT (49 atoms): 7 s on one shared H100.", "relaxations with the learned potential PET-MAD, and not DFT (49 atoms): 153 s on 16 vCPUs (AMD EPYC).", "r²SCAN+rVV10 single point in our DFT code, 5 runs (108 to 109 atoms): 25 to 55 s each on 16 vCPUs (AMD EPYC).", "r²SCAN+rVV10 relaxation in our DFT code, 6 runs (109 atoms): 38 to 502 s each on 16 vCPUs (AMD EPYC, Intel Xeon).", "HSE06 single point in our DFT code (108 atoms): 15 s on one H200.", "HSE06 relaxation in our DFT code, 7 runs (109 atoms): 101 to 896 s each on 16 vCPUs (AMD EPYC).", "HSE06 search for a lower electronic state in our DFT code, 3 runs (109 atoms): 860 to 1,599 s each on 16 vCPUs (AMD EPYC).", "r²SCAN+rVV10 search for a lower electronic state in our DFT code, 3 runs (109 atoms): 122 to 136 s each on 16 vCPUs (AMD EPYC).", "screened hybrid single point in our DFT code (108 atoms): 26 s on one H100.", "screened hybrid single point with a search for a lower electronic state in our DFT code, 2 runs (109 atoms): 908 to 1,059 s each on 16 vCPUs (AMD EPYC).", "rev-vdW-DF2 single point in our DFT code (108 atoms): 22 s on 16 vCPUs (AMD EPYC).", "rev-vdW-DF2 relaxation with a search for a lower electronic state in our DFT code, 3 runs (109 atoms): 44 to 120 s each on 16 vCPUs (AMD EPYC).", "r²SCAN+rVV10 spin–orbit single point in our DFT code (108 atoms): 12 s on one H200.", "r²SCAN+rVV10 spin–orbit single point with a search for a lower electronic state in our DFT code, 3 runs (109 atoms): 143 to 263 s each on 32 vCPUs (AMD EPYC).", "screened hybrid single point with a search for a lower electronic state in our DFT code, in which at least one calculation stopped for want of memory (109 atoms): 1,566 s on 16 vCPUs (AMD EPYC).", "screened hybrid single point with a search for a lower electronic state in our DFT code (109 atoms): 1,841 s on 60 vCPUs (Intel Xeon)."]}